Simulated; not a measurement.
{"formula": "C4H10N4S2", "space_group": "P2_1/c", "property": "electric field gradients and quadrupole couplings", "method": {"name": "r²SCAN+rVV10", "program": "dft", "known_error": "In our tests on 74 crystals, 83 quadrupole couplings of various elements lay typically 10% from the measured ones, and within 25% four times in five, though small ones can be far off."}, "notes": ["The gradients are for atoms at rest. Vzz is the tensor's principal value of largest size. A coupling is the size of eQVzz/h, for the isotope's tabulated quadrupole moment Q (Stone, IAEA, INDC(NDS)-0833, 2021). A site's number counts its element's sites in the structure's order.", "Our tests had no ²H, and no ¹⁴N in a molecule. Where water or a CH₃, NH₃ or NH₄ group turns, a measured coupling is an average, and can be far smaller.", "The remaining notes are on the crystal's structure and ground state.", "In a crystal of molecules, the gap in r²SCAN+rVV10 was typically 35 to 45% narrower than by G₀W₀ in our tests."], "structure": {"cell": {"a": 6.994, "b": 7.68, "c": 16.025, "beta": 102.2}, "sites": [["C", "4e", 0.0393, 0.0911, 0.0108], ["C", "4e", 0.0644, 0.5866, 0.1574], ["C", "4e", 0.4294, 0.0511, 0.4664], ["C", "4e", 0.4497, 0.5234, 0.3619], ["H", "4e", 0.0527, 0.688, 0.5283], ["H", "4e", 0.0903, 0.2574, 0.1157], ["H", "4e", 0.0991, 0.621, 0.3869], ["H", "4e", 0.1335, 0.0459, 0.1411], ["H", "4e", 0.1883, 0.1026, 1.0005], ["H", "4e", 0.2792, 0.0358, 0.4746], ["H", "4e", 0.3468, 0.057, 0.3348], ["H", "4e", 0.3995, 0.6452, 0.8749], ["H", "4e", 0.4185, 0.0044, 0.6297], ["H", "4e", 0.4667, 0.1893, 0.4691], ["N", "4e", 0.0416, 0.13, 0.1013], ["N", "4e", 0.1501, 0.0161, 0.6243], ["N", "4e", 0.3593, 0.6272, 0.392], ["N", "4e", 0.4399, 0.5142, 0.8806], ["S", "4e", 0.0553, 0.2305, 0.2998], ["S", "4e", 0.4224, 0.6184, 0.6779]], "relaxed_in": "r²SCAN+rVV10", "starting_structure": "a measured one from the Crystallography Open Database"}, "values": {"sites": {"C1": {"Vzz_1e21_V_per_m2": 3.32, "asymmetry": 0.36}, "C2": {"Vzz_1e21_V_per_m2": -3.61, "asymmetry": 0.12}, "C3": {"Vzz_1e21_V_per_m2": 3.44, "asymmetry": 0.39}, "C4": {"Vzz_1e21_V_per_m2": -3.64, "asymmetry": 0.1}, "H1": {"Vzz_1e21_V_per_m2": 2.64, "asymmetry": 0.07, "isotope": "2H", "quadrupole_coupling_size_MHz": 0.182, "highest_NQR_line_MHz": 0.14}, "H2": {"Vzz_1e21_V_per_m2": 2.34, "asymmetry": 0.02, "isotope": "2H", "quadrupole_coupling_size_MHz": 0.162, "highest_NQR_line_MHz": 0.122}, "H3": {"Vzz_1e21_V_per_m2": 2.42, "asymmetry": 0.03, "isotope": "2H", "quadrupole_coupling_size_MHz": 0.167, "highest_NQR_line_MHz": 0.127}, "H4": {"Vzz_1e21_V_per_m2": 2.86, "asymmetry": 0.04, "isotope": "2H", "quadrupole_coupling_size_MHz": 0.198, "highest_NQR_line_MHz": 0.15}, "H5": {"Vzz_1e21_V_per_m2": 2.66, "asymmetry": 0.07, "isotope": "2H", "quadrupole_coupling_size_MHz": 0.184, "highest_NQR_line_MHz": 0.141}, "H6": {"Vzz_1e21_V_per_m2": 2.63, "asymmetry": 0.07, "isotope": "2H", "quadrupole_coupling_size_MHz": 0.182, "highest_NQR_line_MHz": 0.139}, "H7": {"Vzz_1e21_V_per_m2": 2.92, "asymmetry": 0.03, "isotope": "2H", "quadrupole_coupling_size_MHz": 0.202, "highest_NQR_line_MHz": 0.153}, "H8": {"Vzz_1e21_V_per_m2": 2.39, "asymmetry": 0.02, "isotope": "2H", "quadrupole_coupling_size_MHz": 0.165, "highest_NQR_line_MHz": 0.125}, "H9": {"Vzz_1e21_V_per_m2": 2.49, "asymmetry": 0.04, "isotope": "2H", "quadrupole_coupling_size_MHz": 0.172, "highest_NQR_line_MHz": 0.131}, "H10": {"Vzz_1e21_V_per_m2": 2.62, "asymmetry": 0.05, "isotope": "2H", "quadrupole_coupling_size_MHz": 0.181, "highest_NQR_line_MHz": 0.138}, "N1": {"Vzz_1e21_V_per_m2": 2.7, "asymmetry": 0.35, "Vzz_axis": "towards a neighbouring C", "isotope": "14N", "quadrupole_coupling_size_MHz": 1.33, "highest_NQR_line_MHz": 1.12}, "N2": {"Vzz_1e21_V_per_m2": -3.74, "asymmetry": 0.08, "Vzz_axis": "towards a neighbouring C", "isotope": "14N", "quadrupole_coupling_size_MHz": 1.85, "highest_NQR_line_MHz": 1.42}, "N3": {"Vzz_1e21_V_per_m2": -3.74, "asymmetry": 0.1, "Vzz_axis": "towards a neighbouring C", "isotope": "14N", "quadrupole_coupling_size_MHz": 1.85, "highest_NQR_line_MHz": 1.43}, "N4": {"Vzz_1e21_V_per_m2": 2.56, "asymmetry": 0.34, "Vzz_axis": "towards a neighbouring C", "isotope": "14N", "quadrupole_coupling_size_MHz": 1.27, "highest_NQR_line_MHz": 1.06}, "S1": {"Vzz_1e21_V_per_m2": 20.9, "asymmetry": 0.12, "isotope": "33S", "quadrupole_coupling_size_MHz": 35.1, "highest_NQR_line_MHz": 17.6}, "S2": {"Vzz_1e21_V_per_m2": 20.9, "asymmetry": 0.09, "isotope": "33S", "quadrupole_coupling_size_MHz": 35.2, "highest_NQR_line_MHz": 17.6}}}, "ground_state": {"method": "r²SCAN+rVV10", "program": "dft", "energy_above_hull_meV_per_atom": 115, "magnetic_order": "none"}, "notes_on_the_results": {"notes": ["By Löwdin's projections, N1's p orbital along the axis of Vzz holds 1.25 electrons, and the two across it 1.41 each on average; N2's p orbital along the axis of Vzz holds 1.43 electrons, and the two across it 1.26 each on average; N3's p orbital along the axis of Vzz holds 1.43 electrons, and the two across it 1.26 each on average. These counts move charge from anions to cations, so they compare only between sites with like neighbours, and to about 0.03 electron. In our tests an imbalance of under 0.2 electron followed the gradient poorly."]}, "run_times": {"this_property": ["r²SCAN+rVV10 single point with electric field gradients (80 atoms, 48 k-points): 32 s on 16 vCPUs (Intel Xeon).", "r²SCAN+rVV10 single point (80 atoms, 48 k-points): 46 s on 16 vCPUs (AMD EPYC).", "Together these used 21 vCPU-minutes."]}}